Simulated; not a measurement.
{"formula": "Hf3C2S", "space_group": "P6_3/mmc", "property": "relaxed structure and formation energy", "method": {"name": "r²SCAN", "program": "dft", "known_error": "On alloys and other crystals with few anions or none in our tests, it missed measured formation enthalpies by 0.05 eV per atom and volumes by 1.5% on average. Its competing phases and elements may have used any of our builds. Put on one zero, their energies agreed within 0.13 meV per atom in nine of ten, but about one magnetic run in fifty ended in another state."}, "notes": ["A learned potential took the relaxation's first steps, and DFT finished it. No distortion of lower symmetry was looked for, except any that an order of spins or orbitals brings, so the crystal may be unstable against one.", "The values with spin–orbit coupling rest on a further run, with no atom moved. All the others leave it out.", "The hull is built from a list of measured and predicted phases of these elements, in the same method. Most of those were relaxed by a learned potential and then loosely by DFT, which in a few left the potential's cell as it was.", "In our tests the cohesive energies of 22 transition metals missed by 0.4 eV per atom on average, and a compound carries its elements' errors in proportion.", "The states at the Fermi level are averaged over about 0.1 eV.", "A label such as Hf1 counts that element's sites, in the structure's order.", "Our list of phases has no other structure of this formula, so none was compared."], "structure": {"cell": {"a": 3.359, "c": 17.311}, "sites": [["Hf", "2a", 0, 0, 0], ["Hf", "4f", "1/3", "2/3", 0.1438], ["C", "4f", "1/3", "2/3", 0.5792], ["S", "2b", 0, 0, 0.25]], "relaxed_in": "r²SCAN", "before_relaxation": {"source": "a calculated one from the Open Quantum Materials Database", "space_group": "P6_3/mmc", "cell": {"a": 3.36, "c": 17.381}, "sites": [["Hf", "2a", 0, 0, 0], ["Hf", "4f", "1/3", "2/3", 0.144], ["C", "4f", "1/3", "2/3", 0.5788], ["S", "2b", 0, 0, 0.25]]}}, "values": {"formation_energy_eV_per_atom": -1.362, "energy_above_hull_meV_per_atom": 0, "cohesive_energy_eV_per_atom": 7.57, "band_gap_eV": 0.0, "states_at_fermi_level_per_eV_per_atom": 0.15, "unenhanced_sommerfeld_coefficient_mJ_per_K2_per_mol_of_atoms": 0.35, "density_g_per_cm3": 11.61, "volume_Å3_per_atom": 14.1, "magnetic_order": "none", "formation_energy_with_spin_orbit_eV_per_atom": -1.36, "band_gap_with_spin_orbit_eV": 0.0, "states_at_fermi_level_with_spin_orbit_per_eV_per_atom": 0.15, "dimensions_of_bonding": 3, "is_polar": false, "nearest_neighbours_Å": {"Hf–C": 2.24, "Hf–S": 2.67}, "neighbours": {"Hf1": "6 C at 2.38 Å and 12 Hf (6 at 3.16 and 6 at 3.36 Å) [HfC₆ octahedron]", "Hf2": "3 C at 2.24 Å, 3 S at 2.67 Å and 10 Hf (3 at 3.16, 6 at 3.36 and 1 at 3.68 Å) [HfC₃S₃ octahedron, angles 78 to 97°]", "C": "6 Hf (3 at 2.24 and 3 at 2.38 Å)", "S": "6 Hf at 2.67 Å"}, "lowest_mixture_of_other_formulas": [{"formula": "Hf2CS", "space_group": "P6_3/mmc", "share_of_atoms": 0.667, "formation_energy_eV_per_atom": -1.489, "structure_is_from": "the Materials Project"}, {"formula": "HfC", "space_group": "Fm-3m", "share_of_atoms": 0.333, "formation_energy_eV_per_atom": -1.086, "structure_is_from": "the Materials Project"}], "energy_above_that_mixture_meV_per_atom": -7}, "notes_on_the_results": {"notes": ["Through its 6 C, Hf1 shares edges with 12 Hf, and corners with 6 Hf (Hf–C–Hf 175°). Through its 3 C and 3 S, Hf2 shares a face with 1 Hf, edges with 9 Hf, and corners with 9 Hf (Hf–C/S–Hf 137 to 175°).", "The formation energy is relative to hcp Hf, graphite and orthorhombic S₈.", "The relaxed crystal is itself among the listed phases, one from OQMD.", "No lower state came from starting with parallel spins.", "Its electrons could fill whole bands, but these overlap the next by at least 0.73 eV."]}, "run_times": {"relaxation_and_ground_state": ["The learned potential PET-MAD, first guess at the structure, which DFT may not use (12 atoms): 18 s on 4 vCPUs (AMD EPYC).", "r²SCAN single point, 5 runs (12 atoms): from 12 s (242 k-points, light settings) to 21 s (242 k-points, spin-polarised, light settings) on 4 vCPUs (Intel Xeon), summing to 81 s.", "r²SCAN relaxation (12 atoms, 363 k-points, 4 steps): 9 s on 16 vCPUs (AMD EPYC).", "r²SCAN single point with band energies (12 atoms, 432 k-points, bands at 135 k-points): 10 s on 16 vCPUs (AMD EPYC).", "r²SCAN single point with density of states (12 atoms, 162 k-points, 1,296-point k-mesh for the density of states): 22 s on 4 vCPUs (Intel Xeon).", "r²SCAN+SOC single point with density of states (12 atoms, 162 k-points, 1,296-point k-mesh for the density of states): 27 s on 16 vCPUs (AMD EPYC).", "Together these used 20 vCPU-minutes."]}}